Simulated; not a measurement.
{"formula": "Sr2BiGaO6", "space_group": "I4/m", "property": "electric field gradients and quadrupole couplings", "method": {"name": "r²SCAN", "program": "dft", "known_error": "In our tests on 74 crystals, 83 quadrupole couplings of various elements lay typically 10% from the measured ones, and within 25% four times in five, though small ones can be far off."}, "notes": ["The gradients are for atoms at rest. Vzz is the tensor's principal value of largest size. A coupling is the size of eQVzz/h, for the isotope's tabulated quadrupole moment Q (Stone, IAEA, INDC(NDS)-0833, 2021, and for Bi arXiv:2503.19488). A site's number counts its element's sites in the structure's order. The gradients are calculated with harder PAW data than usual, which can change the gradients at elements other than Bi by about a tenth.", "Spin–orbit coupling is left out, which can move the gradients at and beside Bi. In our tests it moved some heavy elements' by next to nothing, and Bi's in Bi₂Se₃ by over half."], "values": {"sites": {"Sr": {"Vzz_1e21_V_per_m2": -5.79, "asymmetry": 0.0, "isotope": "87Sr", "quadrupole_coupling_size_MHz": 42.7, "highest_NQR_line_MHz": 7.12}, "Bi": {"Vzz_1e21_V_per_m2": 0.53, "asymmetry": 0.0, "Vzz_axis": "along c (towards a neighbouring O)", "isotope": "209Bi", "quadrupole_coupling_size_MHz": 5.41, "highest_NQR_line_MHz": 0.902}, "Ga": {"Vzz_1e21_V_per_m2": 2.99, "asymmetry": 0.0, "isotope": "69Ga", "quadrupole_coupling_size_MHz": 12.4, "highest_NQR_line_MHz": 6.19}, "O1": {"Vzz_1e21_V_per_m2": 11.5, "asymmetry": 0.0, "isotope": "17O", "quadrupole_coupling_size_MHz": 7.15, "highest_NQR_line_MHz": 2.14}, "O2": {"Vzz_1e21_V_per_m2": 11.6, "asymmetry": 0.06, "isotope": "17O", "quadrupole_coupling_size_MHz": 7.18, "highest_NQR_line_MHz": 2.15}}}, "structure": {"cell": {"a": 5.623, "c": 8.225}, "sites": [["Sr", "4d", 0, 0.5, 0.25], ["Bi", "2a", 0, 0, 0], ["Ga", "2b", 0, 0, 0.5], ["O", "4e", 0, 0, 0.2544], ["O", "8h", 0.2058, 0.3096, 0]], "relaxed_in": "r²SCAN", "starting_structure": "a calculated one from the Alexandria database"}, "ground_state": {"method": "r²SCAN", "program": "dft", "energy_above_hull_meV_per_atom": 22, "magnetic_order": "none"}, "notes_on_the_results": {"notes": ["By Löwdin's projections, Bi's p orbital along the axis of Vzz holds 0.57 electrons, and the two across it 0.57 each on average. These counts move charge from anions to cations, so they compare only between sites with like neighbours, and to about 0.03 electron. In our tests an imbalance of under 0.2 electron followed the gradient poorly.", "The remaining notes are on the crystal's structure and ground state.", "At its size, the gap in r²SCAN is typically 20 to 40% too narrow, by our tests, and can be under half the real one."]}, "run_times": {"this_property": ["r²SCAN single point with electric field gradients (10 atoms, 300 k-points, 800 eV cutoff): 17 s on 4 vCPUs (AMD EPYC).", "r²SCAN single point (10 atoms, 300 k-points): 12 s on 4 vCPUs (AMD EPYC).", "Together these used 1.9 vCPU-minutes."]}}